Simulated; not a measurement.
{"formula": "Ba3(PO4)2", "space_group": "R-3m", "property": "point defect", "of": {"defect": "interstitial O"}, "method": {"name": "r²SCAN supercell at one k-point, searched from several starting structures in PBEsol, relaxed in VASP, given its energies by single points in our DFT code, corrected for its size, and set against HSE06's band edges", "program": "VASP 6.6.1 for the supercells' structures, with our DFT code for their energies, our DFT code for the band edges and the permittivity, and pydefect 0.10.1 for the correction", "known_error": "This sort of defect wasn't checked systematically, but donors' levels deeper than 0.1 eV were 0.4 eV from measured ones on average, and anion vacancies' 0.6 eV; formation energies were 0.5 eV off for Schottky and Frenkel pairs, nearly all in halides, and a like calculation of neutral oxygen vacancies was 0.8 eV off. All those tests but the oxygen vacancies' had VASP's energies for the supercells, and not our DFT code's. The cells weren't relaxed again in our DFT code, which would usually change the energies only slightly. A capture's relaxation and emission peak are more sensitive to that."}, "notes": ["Charges from +2 to −2 were calculated, in a supercell of 52 atoms whose images lie 9.6 Å apart. There, at one mean-value k-point, away from Γ, VASP relaxed 16 defect structures with PBEsol, and then, with r²SCAN, the best at each charge that the defect held. A relaxation stops, often at its first step in the second functional, once it is predicted to gain under 4 meV more in the first or 8 meV in the second, and that gain is counted. One that runs out of steps may have up to 50 meV left. The size correction (after Kumagai and Oba) uses a static permittivity of 9.8 to 15.7 by axis.", "The remaining notes are on the crystal's structure and ground state.", "The gap in r²SCAN is typically 20 to 30% too narrow, by our tests."], "caution": "Some of these results are doubtful; see the notes after them.", "structure": {"cell": {"a": 5.613, "c": 21.063}, "sites": [["Ba", "3a", 0, 0, 0], ["Ba", "6c", 0, 0, 0.2088], ["P", "6c", 0, 0, 0.4075], ["O", "6c", 0, 0, 0.3345], ["O", "18h", 0.1501, 0.8499, 0.5674]], "relaxed_in": "r²SCAN", "starting_structure": "a measured one from the Crystallography Open Database"}, "values": {"host_band_gap_eV": 7.0, "stable_charges": [2, 1, 0, -1, -2], "transition_levels": [{"charges": "+2/+1", "above_valence_band_eV": 0.4, "below_conduction_band_eV": 6.6}, {"charges": "+1/0", "above_valence_band_eV": 1.16, "below_conduction_band_eV": 5.84}, {"charges": "0/-1", "above_valence_band_eV": 3.26, "below_conduction_band_eV": 3.74}, {"charges": "-1/-2", "above_valence_band_eV": 3.77, "below_conduction_band_eV": 3.23}], "formation_energy_with_fermi_level_at_valence_band_top_eV": {"+2": 1.25, "+1": 1.65, "0": 2.8, "-1": 6.06, "-2": 9.83}, "formation_energy_with_fermi_level_in_mid_gap_eV": 2.56, "growth_for_these_energies": {"favours_the_defect": "most", "chemical_potentials_from_elements_at_0_K_eV": {"O": -1.1}, "in_equilibrium_with": ["O₂ gas at 1000 K and 1 bar"]}, "opposite_growth": {"chemical_potentials_from_elements_at_0_K_eV": {"O": -4.33}, "in_equilibrium_with": ["solid Ba₅P₄ from the Materials Project", "solid Ba₄P₂O from the Materials Project"], "adds_to_formation_energy_eV": 3.23}, "unpaired_electrons": {"+2": 0, "+1": 1, "0": 0, "-1": 1, "-2": 0}, "capture_of_a_carrier": {"charge_before": 0, "captures": "electron", "zero_phonon_line_eV": 3.74, "relaxation_energy_eV": null, "mean_phonon_energy_meV": null, "huang_rhys_factor": null, "classical_barrier_to_nonradiative_capture_eV": null, "emission_peak_if_radiative_eV": null, "emission_width_at_300_K_eV": null}}, "ground_state": {"method": "r²SCAN", "program": "our DFT code", "energy_above_hull_meV_per_atom": 0, "magnetic_order": "none"}, "notes_on_the_results": {"notes": ["Aligned by the mean electrostatic potential, HSE06's valence-band top lies 0.82 eV below r²SCAN's, and its conduction-band bottom 0.28 eV above r²SCAN's, whose gap is 5.90 eV with the supercell's settings. Unless it is said below, a deep level stays put while those edges move, so its depth changes by that edge's shift.", "The formation energies and levels are from single points in our DFT code with r²SCAN, at the same k-point, on the structures that VASP relaxed: the perfect cell's and the defect's at charges of +2, +1, 0, −1 and −2. The elements' energies are our DFT code's too, as the chemical potentials are. The structures, the spins, the orbitals that decide which states count and the relaxation that follows a capture are VASP's. So are r²SCAN's own gap and band edges above, and the energy by which the perfect crystal traps a carrier, which therefore compares only roughly with the energies here.", "At a charge of −2, it has 1 P at 1.70 Å and 1 Ba at 2.54 Å. At a charge of −1, with one unpaired electron and 72% of the atoms' spin on one O, it has 6 O at 2.24 to 2.73 Å, 2 P at 2.52 Å and 2 Ba at 2.73 Å. At a charge of 0, it has 1 O at 1.51 Å. At a charge of +1, with one unpaired electron and 68% of the atoms' spin on two O, it has 1 O at 1.39 Å. At a charge of +2, it has 2 O at 1.41 to 1.53 Å.", "From its element at 0 K, whatever else that would form, it costs 1.10 eV less.", "At a charge of 0 the defect can capture an electron from the conduction-band bottom, which frees 3.74 eV. The energy that the atoms then give to phonons is uncertain, since before they move the captured carrier may lie partly in a band, so it isn't given, and nor is what follows from it. Any error in HSE06's gap passes into these energies. The electron is taken from its band's edge, though by this method it first traps itself in this crystal, by 0.43 eV, which would lower the zero-phonon line by as much.", "O₂ is taken as no richer than at 1000 K and 1 bar, and all else is at 0 K. With the Fermi level less than 2.08 eV below the conduction-band bottom its energy is below zero, so it would form until it had pushed the Fermi level back.", "The level (+2/+1) lies inside r²SCAN's own valence band, and would leave the gap if it moved with that edge to HSE06's. By this method, the last hole at a charge of +2 is bound hardly more deeply, if at all, than one that traps itself in the perfect crystal, which gains 0.87 eV with its self-interaction avoided. So it may belong or pass to the host, and that charge may not be stable. Each charge's spin was chosen at a k-point that splits degenerate levels, and in PBEsol unless another came close there, so a higher one may be the true one. Only its likeliest places were calculated, so a lower one may have been missed. Only the nearest neighbours are listed, so longer bonds may be left out. HSE06 often makes so wide a gap too narrow, by a few tenths of an eV or, in the widest, by over 2 eV, so levels may lie further from one edge or both than is given, and one just inside the true gap may be missed. The edges' error also passes into the formation energies of charged states, and of those with a shallow or localised carrier."]}, "run_times": {"this_property": ["Our DFT code, r²SCAN single point, 7 runs: from 9 s (13 atoms, 4×4×4 k-mesh) to 72 s (53 atoms, 1 k-point, spin-polarised, charged cell) on 4 vCPUs, summing to 4.7 min.", "Our DFT code, HSE06 single point with band energies (13 atoms, 36 k-points, bands at 4 k-points): 43 s on 16 vCPUs (AMD EPYC).", "Our DFT code, r²SCAN single point with band energies (13 atoms, 108 k-points, bands at 4 k-points): 7 s on 4 vCPUs (AMD EPYC).", "Our DFT code, r²SCAN DFPT Γ-point phonons, permittivity and Born charges with their ground state (13 atoms, 4×4×4 k-mesh, further k-points of its own for the field's response): 19 s on 16 vCPUs (AMD EPYC).", "pydefect, finite-size charge corrections, 17 runs: 2 to 3 s each on 4 vCPUs, summing to 41 s.", "Its runs, timed or not, include those on the perfect crystal, and any on an element, but not those behind its hull of competing phases."]}}